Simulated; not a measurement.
{"formula": "Co2SnAs", "space_group": "P2_1/c", "property": "relaxed structure and formation energy", "method": {"name": "r²SCAN", "program": "dft", "known_error": "On magnetic metals in our tests, it missed measured formation enthalpies by 0.08 eV per atom and volumes by 2% on average. Its competing phases and elements may have used any of our builds. Put on one zero, their energies agreed within 0.13 meV per atom in nine of ten, but about one magnetic run in fifty ended in another state."}, "notes": ["A learned potential took the relaxation's first steps, and DFT finished it. No distortion of lower symmetry was looked for, except any that an order of spins or orbitals brings, so the crystal may be unstable against one.", "The values with spin–orbit coupling rest on a further run, with no atom moved and the spins started along c. All the others leave it out.", "The hull is built from a list of measured and predicted phases of these elements, in the same method. Most of those were relaxed by a learned potential and then loosely by DFT, which in a few left the potential's cell as it was.", "In our tests the cohesive energies of 22 transition metals missed by 0.4 eV per atom on average, and a compound carries its elements' errors in proportion.", "A label such as Co1 counts that element's sites, in the structure's order.", "Our list of phases has no other structure of this formula, so none was compared.", "r²SCAN puts the magnetic metals Cr, Fe and Co too low in energy beside many of their compounds, so one that has been made can seem unstable, most of all where that element is among its competing phases. In our tests, the formation energies of CoSb, Co₂P, Zr₂Co, HfCo₂, FeGe, FeSi and Cr₃Si lay about 0.1 to 0.2 eV per atom above measured ones, but those of Pt's alloys with Cr or Fe (CrPt₃, FePt, FePt₃ and Fe₃Pt) lay about as far below. r²SCAN puts grey tin, the reference for Sn, about 0.1 eV per atom too far below white tin, the metal (against the real difference in Mehl et al., arXiv:2010.07168). So a metal's formation energy can be about 0.1 eV too high for each Sn atom, as our fit to measured intermetallics also finds, with a wide scatter. That changes its energy above the hull only where elemental Sn is a competing phase."], "caution": "Some of these results are doubtful; see the notes after them.", "structure": {"cell": {"a": 7.089, "b": 6.19, "c": 5.328, "beta": 90.19}, "sites": [["Co", "4e", 0.0919, 0.2052, 0.4972], ["Co", "4e", 0.3295, 0.7191, 0.0036], ["Sn", "4e", 0.3829, 0.1002, 0.2193], ["As", "4e", 0.1224, 0.5622, 0.2989]], "relaxed_in": "r²SCAN", "before_relaxation": {"source": "a calculated one from the Alexandria database", "space_group": "P2_1/c", "cell": {"a": 7.102, "b": 6.237, "c": 5.4, "beta": 90.17}, "sites": [["Co", "4e", 0.0901, 0.2034, 0.4968], ["Co", "4e", 0.3277, 0.7176, 0.0044], ["Sn", "4e", 0.3827, 0.1012, 0.2201], ["As", "4e", 0.1218, 0.5601, 0.2996]]}}, "values": {"formation_energy_eV_per_atom": -0.077, "energy_above_hull_meV_per_atom": 27, "cohesive_energy_eV_per_atom": 3.97, "band_gap_eV": 0.0, "states_at_fermi_level_per_eV_per_atom": 0.1, "unenhanced_sommerfeld_coefficient_mJ_per_K2_per_mol_of_atoms": 0.23, "density_g_per_cm3": 8.85, "volume_Å3_per_atom": 14.61, "magnetic_order": "antiferromagnetic", "kind_of_order_is_decided_in_this_method": true, "net_moment_μB_per_formula_unit": 0.0, "formation_energy_with_spin_orbit_eV_per_atom": -0.076, "band_gap_with_spin_orbit_eV": 0.0, "states_at_fermi_level_with_spin_orbit_per_eV_per_atom": 0.1, "dimensions_of_bonding": 3, "is_polar": false, "nearest_neighbours_Å": {"Co–As": 2.27, "Co–Sn": 2.52}, "neighbours": {"Co1": "4 As (1 at 2.32, 2 at 2.36 and 1 at 2.46 Å), 2 Sn at 2.63 and 2.66 Å and 3 Co (2 at 2.72 and 1 at 2.85 Å)", "Co2": "2 As at 2.27 and 2.36 Å, 4 Sn at 2.52 to 2.65 Å and 2 Co at 2.69 Å", "Sn": "6 Co at 2.52 to 2.66 Å, 1 As at 3.07 Å and 1 Sn at 3.13 Å [2 more As at 3.43 to 3.52 Å]", "As": "6 Co at 2.27 to 2.46 Å and 1 Sn at 3.07 Å"}, "lowest_mixture_of_other_formulas": [{"formula": "CoAs2", "space_group": "P2_1/c", "share_of_atoms": 0.375, "formation_energy_eV_per_atom": -0.277, "structure_is_from": "the Materials Project"}, {"formula": "Co", "share_of_atoms": 0.375}, {"formula": "Sn", "share_of_atoms": 0.25}], "energy_above_that_mixture_meV_per_atom": 27}, "notes_on_the_results": {"notes": ["The states at the Fermi level are averaged over about 0.1 eV. Its bands overlap so little that this average may be what gives it most of them, so they and the Sommerfeld coefficient are only rough.", "Through its 4 As, Co1 shares edges with 5 Co, and corners with 10 Co (Co–As–Co 84 to 145°). Through its 2 As, Co2 shares an edge with 1 Co, and corners with 8 Co (Co–As–Co 71 to 145°). That count leaves out Sn.", "The formation energy is relative to ferromagnetic fcc Co (lower in r²SCAN than its usual form), grey Sn and black As (not its usual form).", "The relaxed crystal is itself among the listed phases, one from Alexandria.", "DFT often gives a metal weak moments that the real one lacks, so this one's may not be real.", "Any gap is under 0.05 eV, as the valence and conduction bands touch or nearly do.", "With spin–orbit coupling it has no gap, as the valence and conduction bands overlap by at least 0.03 eV. Without it there is none, as they touch.", "Its bands, in r²SCAN, touch or overlap only slightly, and that functional can close a real gap."]}, "run_times": {"relaxation_and_ground_state": ["The learned potential PET-OMat, first guess at the structure, which DFT may not use (16 atoms): 11 s on 4 vCPUs (AMD EPYC).", "r²SCAN single point, 2 runs (16 atoms, 48 k-points, spin-polarised): 34 to 40 s each on 4 vCPUs (AMD EPYC).", "r²SCAN single point, 10 runs: from 8 s (16 atoms, 200 k-points, light settings) to 70 s (16 atoms, 420 k-points, spin-polarised) on 16 vCPUs (AMD EPYC), summing to 5.5 min.", "r²SCAN relaxation, 4 runs (16 atoms): from 21 s (160 k-points, 6 steps) to 3.6 min (420 k-points, spin-polarised, 7 steps) on 16 vCPUs (AMD EPYC), summing to 5.5 min.", "r²SCAN single point with band energies, 3 runs (16 atoms, 420 k-points, spin-polarised): from 80 s (bands at 30 k-points) to 2.9 min (bands at 294 k-points) on 16 vCPUs (AMD EPYC), summing to 5.8 min.", "r²SCAN single point with density of states (16 atoms, 72 k-points, 576-point k-mesh for the density of states, spin-polarised): 2.6 min on 16 vCPUs (Intel Xeon).", "r²SCAN+SOC single point with density of states (16 atoms, 72 k-points, 576-point k-mesh for the density of states): 20 min on 16 vCPUs (AMD EPYC).", "r²SCAN+SOC single point with band energies (16 atoms, 72 k-points, bands at 14 k-points): 89 s on 16 vCPUs (AMD EPYC).", "Together these used 11 vCPU-hours."]}}